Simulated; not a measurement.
{"formula": "Ba3GeS5", "space_group": "Pnma", "property": "relaxed structure and ground state", "method": {"name": "r²SCAN", "program": "ABINIT 10.8.3", "in_general": "The crystal is relaxed with density functional theory in ABINIT, a plane-wave PAW code, using r²SCAN, a meta-GGA functional, with spin. DFT starts from a learned potential's guess (PET-MAD or PET-OMat) where that lies near the starting structure, and from the starting structure too where the guess goes far. A few collinear magnetic orders are tried wherever a moment survives, and the relaxation keeps the starting symmetry unless such an order lowers it. All this is at 0 K, for perfectly ordered crystals, without zero-point energy, spin–orbit coupling, a Hubbard U or long-range dispersion forces. ABINIT's PAW files are the JTH set, which was made with PBE."}, "structure": {"cell": {"a": 12.148, "b": 9.633, "c": 8.708}, "sites": [["Ba", "4c", 0.0198, 0.25, 0.1144], ["Ba", "8d", 0.1828, 0.0185, 0.5766], ["Ge", "4c", 0.4015, 0.25, 0.8047], ["S", "4c", 0.2211, 0.25, 0.849], ["S", "4c", 0.2657, 0.25, 0.3179], ["S", "4c", 0.4983, 0.25, 0.0177], ["S", "8d", 0.0554, 0.5609, 0.1791]], "relaxed_in": "r²SCAN", "starting_structure": "a measured one from the Crystallography Open Database", "before_relaxation": {"space_group": "Pnma", "cell": {"a": 12.053, "b": 9.55, "c": 8.598}, "sites": [["Ba", "4c", 0.0215, 0.25, 0.1114], ["Ba", "8d", 0.1808, 0.0182, 0.5771], ["Ge", "4c", 0.4008, 0.25, 0.805], ["S", "4c", 0.2196, 0.25, 0.851], ["S", "4c", 0.2664, 0.25, 0.3186], ["S", "4c", 0.4972, 0.25, 0.0214], ["S", "8d", 0.0571, 0.5592, 0.1806]]}}, "values": {"volume_Å3_per_atom": 28.31, "density_g_per_cm3": 4.2, "formation_energy_eV_per_atom": -1.853, "band_gap_eV": 2.48, "least_direct_gap_eV": 2.57, "magnetic_order": "none"}, "measured": ["Measured at an unlisted temperature: a = 12.053 Å, b = 9.550 Å and c = 8.598 Å (Pan et al., Journal of Solid State Chemistry, 2014; COD 1562237). The relaxed volume is 3.0% larger. In the measured cell, the relaxed fractional coordinates put every atom within 0.04 Å of its measured place."], "notes_on_the_results": {"notes": ["Relaxed Ba₃GeS₅: space group Pnma, 36 atoms in the primitive cell, 28.31 Å³ per atom, 4.20 g/cm³", "Neighbours: Ba1 has 8 S at 3.08 to 3.47 Å [BaS₈ triangular dodecahedron]. Ba2 has 9 S at 3.27 to 3.87 Å and 1 Ge at 3.65 Å. Ge has 4 S (2 at 2.19, 1 at 2.20 and 1 at 2.23 Å) [GeS₄ tetrahedron]. S1 and S3 have 1 Ge at 2.20 to 2.23 Å and 5 Ba at 3.21 to 3.46 Å. S2 has 6 Ba at 3.14 to 3.47 Å. S4 has 1 Ge at 2.19 Å and 5 Ba at 3.08 to 3.87 Å.", "Formation energy: −1.853 eV per atom, from bcc Ba (space group Im-3m), Ge (space group Fd-3m) and orthorhombic S₈ (space group Fddd).", "Magnetism: no moments survive from a start with parallel spins.", "Band gap (r²SCAN): 2.48 eV, indirect, from Γ to a point near k = (0, 0, 0.42). The least direct gap is 2.57 eV, at a point near k = (0, 0, 0.35). Here k is in the reciprocal axes of the conventional cell."]}, "run_times": {"this_calculation": ["The learned potential PET-MAD, first guess at the structure, which DFT may not use (36 atoms): 13 s on 4 vCPUs (AMD EPYC).", "ABINIT, r²SCAN single point, 2 runs (36 atoms): 17 min (24 k-points) and 24 min (8 k-points, spin-polarised, light settings) on 16 vCPUs (AMD EPYC).", "The learned potential PET-OMat, finite-difference Hessian to precondition DFT's relaxation (36 atoms): 16 s on 4 vCPUs (AMD EPYC).", "ABINIT, r²SCAN relaxation (36 atoms, 8 k-points, 3 steps): 36 min on 16 vCPUs (AMD EPYC).", "ABINIT, r²SCAN single point with band energies (36 atoms, 12 k-points, bands at 76 k-points): 44 min on 16 vCPUs (AMD EPYC).", "Together these used 32 vCPU-hours."]}}